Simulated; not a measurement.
{"material": "amorphous SiO₂/largely crystalline HfO₂ with an oxide layer of 50% B and 50% Zr", "family": "dipole layers between amorphous silica and largely crystalline hafnia", "design": {"dopant": "B", "codopant": "Zr", "share": 50}, "added_cations_1e14_per_cm2": {"B": 3.63, "Zr": 3.63}, "method": "Learned potentials made this structure. NEP89 quenched the two films, and PET-MAD relaxed them, and then, with every mass set to 25 u, melted the middle of the stack at 5000 K, held it at 3200 K for 4.5 ps, cooled it to 1400 K in 9 ps and then to 100 K, and relaxed it. r²SCAN at 500 eV (PAW, Γ point, dipole correction) then relaxed it for up to 12 steps, towards 0.12 eV/Å. Atoms tagged 0 stayed where the potentials put them, and those tagged 2 moved as one body. The undoped stacks' and crystalline oxides' values were calculated beforehand in the DFT code, with the same PAW files. A threshold shift is the vacuum step of a blank, which is the same stack with a layer of HfO₂, less this stack's.", "check_against_measurements": "This method missed its check: for six elements, differences between mean shifts were 0.32 V off, where 0.25 was allowed and predicting no change gives 0.44. That supports a large change's direction, and not its size. The other quantities are unchecked. No measured shift was compared for B. No measured shift was compared for Zr.", "limits": "There is no silicon channel, gate metal or fixed charge, and the layer was put at the interface by hand. The potentials have no explicit long-range electrostatics. PET-MAD's energies favour large dipoles more than r²SCAN's do, so it probably exaggerates differences between layers. The slab's free faces can set its gap. The melt's height is fixed by an assumed volume for each oxide, which the added thickness mostly repeats.", "note": "This is one small glass. Its step scatters from glass to glass by 0.6 to 1.2 V, depending on the layer, so only the mean of many is a prediction. A state's shares are as the DFT code divides it among the atoms, and another division would give other shares.", "zero_of_the_shifts": "The blank only adds HfO₂ to HfO₂, which should shift nothing, yet its vacuum step lies 0.26 ± 0.05 V from that of the stack with no layer, for an unknown cause. So the zero of these shifts is unsure by about that much, and those from the blank were mostly more negative than the measured ones. This layer's mean shift is negative from the blank and positive from the stack with no layer, so the calculation doesn't show which way it moves a threshold.", "threshold_shift_of_all_cells_V": {"mean": -0.126, "standard_error": 0.064, "cells": 127, "mean_from_the_stack_with_no_layer": 0.138}, "r2SCAN": {"vacuum_step_hafnia_less_silica_eV": -1.016, "slab_gap_eV": 4.135, "highest_filled_state_shares": {"O": 0.95, "Si": 0.0, "Hf": 0.05, "Zr": 0.0, "B": 0.0}, "lowest_empty_state_shares": {"O": 0.34, "Si": 0.0, "Hf": 0.37, "Zr": 0.28, "B": 0.02}, "threshold_shift_V": -0.399, "largest_force_left_eV_per_angstrom": 0.094, "dopants": {"B": {"effective_coordination_number": 3.21, "oxygen_bond_angstrom": 1.398, "share_of_its_oxygens_on_Si": 0.15, "share_of_its_oxygens_on_Hf": 0.85}, "Zr": {"effective_coordination_number": 5.4, "oxygen_bond_angstrom": 2.088, "share_of_its_oxygens_on_Si": 0.25, "share_of_its_oxygens_on_Hf": 0.8}}, "Si_O_Si_bridges": 42, "oxygens_on_one_Si": 12, "O_O_bonds": 0}, "structure_from_the_learned_potentials": {"cell_angstrom": [10.5, 10.5, 29.0], "elements": "O O O O O Si Si O Si Si Si O Si Si O O O Si O Si Si O O Si Si Si O O O O O Si O O O O O O O O Si O O O Si O O O O O O O O Si O O O Si Si O Si Si Si O Si O Si O O O O O Hf O O O Hf O Hf O O O O O O O Hf O O O Hf Hf O O O O Hf O O O O O O Hf Hf O Hf O Hf O O Hf O O Hf Hf O O Hf O Hf O Hf O Hf O Hf O O Hf O Hf O O Hf O O O O O O O Hf Hf O O O O O Zr O B Zr B O Zr O O O O B O Zr O O B", "tags": "1010110000001111001011010011000100110011101000010101110010110100101101102112222212121122122122212121111111122221112221122112111222121212212112111111111111111111111111", "positions_angstrom": [[9.638, 7.499, 10.662], [6.463, 9.793, 5.318], [8.921, 5.959, 12.814], [7.145, 3.904, 5.699], [5.71, 5.671, 12.649], [9.358, 0.824, 9.094], [5.062, 9.721, 6.156], [4.737, 3.018, 6.242], [2.286, 0.317, 6.236], [1.471, 7.931, 7.505], [6.609, 5.971, 8.591], [3.157, 4.156, 7.972], [2.285, 5.646, 11.746], [9.71, 6.028, 11.376], [1.203, 8.131, 9.098], [2.695, 4.5, 12.789], [5.326, 6.929, 8.217], [5.747, 4.28, 6.434], [2.988, 7.027, 12.171], [3.699, 2.698, 7.432], [0.23, 8.663, 10.279], [5.018, 3.794, 10.719], [3.79, 0.089, 5.6], [6.133, 4.793, 11.377], [8.681, 3.822, 6.267], [6.807, 9.943, 8.586], [9.965, 10.038, 9.884], [3.78, 9.328, 11.299], [4.597, 8.189, 6.046], [6.177, 4.528, 7.985], [0.676, 4.201, 8.611], [4.269, 2.447, 10.199], [8.748, 3.639, 7.887], [8.982, 10.395, 5.379], [0.701, 5.809, 11.912], [6.707, 5.783, 10.196], [1.889, 9.407, 6.948], [8.011, 6.479, 7.871], [9.741, 2.236, 9.815], [7.733, 0.715, 9.045], [2.182, 4.135, 9.26], [4.516, 2.015, 8.651], [5.894, 1.874, 15.996], [9.978, 0.842, 7.595], [9.97, 1.032, 5.979], [5.452, 10.163, 7.695], [8.366, 7.775, 5.556], [2.644, 2.827, 10.167], [2.732, 6.909, 7.253], [1.19, 8.941, 11.564], [0.962, 0.732, 5.372], [2.519, 9.042, 13.762], [4.278, 10.154, 15.661], [2.657, 8.598, 12.178], [9.45, 2.54, 5.62], [2.49, 1.681, 7.109], [5.188, 8.029, 13.929], [7.912, 9.303, 5.897], [5.192, 10.093, 11.177], [6.148, 9.464, 10.004], [9.066, 6.73, 6.611], [9.399, 6.538, 14.288], [4.341, 6.862, 6.907], [4.889, 5.607, 6.002], [5.269, 0.513, 16.647], [9.337, 5.275, 5.929], [9.716, 3.741, 9.189], [4.808, 1.171, 11.045], [0.046, 7.358, 6.941], [2.531, 5.414, 10.17], [9.326, 4.849, 10.319], [7.828, 9.237, 7.531], [9.561, 9.43, 22.142], [4.621, 4.277, 18.228], [6.485, 5.026, 19.427], [0.174, 0.68, 21.862], [6.892, 7.679, 23.233], [5.741, 2.43, 23.672], [4.302, 2.428, 22.152], [2.933, 9.421, 23.615], [9.625, 9.346, 20.073], [0.489, 5.93, 23.678], [2.542, 6.439, 15.537], [5.742, 5.933, 23.672], [7.196, 7.552, 18.426], [8.818, 0.076, 18.055], [6.893, 4.18, 23.238], [2.932, 5.924, 23.626], [4.049, 9.446, 20.033], [0.174, 4.178, 21.866], [9.558, 2.43, 22.145], [2.742, 7.961, 19.531], [2.896, 0.678, 21.667], [5.422, 4.178, 21.856], [2.933, 2.42, 23.631], [10.403, 5.763, 15.323], [9.56, 5.93, 22.141], [8.642, 1.601, 16.014], [0.489, 2.427, 23.682], [0.17, 1.128, 17.254], [6.743, 2.959, 18.463], [6.601, 5.108, 16.721], [4.323, 0.874, 17.892], [3.242, 0.766, 19.481], [6.107, 5.889, 14.603], [3.749, 7.621, 17.788], [0.93, 6.796, 16.883], [5.423, 7.676, 21.847], [4.304, 5.926, 22.152], [2.899, 7.666, 21.666], [8.18, 2.433, 23.61], [9.182, 7.605, 19.23], [1.754, 2.434, 18.952], [9.328, 5.744, 19.925], [1.641, 7.675, 23.251], [1.64, 4.175, 23.258], [8.149, 4.18, 21.653], [9.153, 3.797, 17.566], [5.536, 6.401, 18.013], [8.149, 0.684, 21.653], [6.89, 0.68, 23.235], [3.749, 6.079, 19.905], [0.651, 9.433, 14.592], [8.18, 9.43, 23.603], [2.981, 4.155, 19.468], [9.544, 2.405, 19.967], [10.335, 0.563, 19.282], [2.897, 4.167, 21.674], [0.49, 9.427, 23.679], [4.306, 9.426, 22.144], [6.472, 9.98, 17.006], [1.642, 0.676, 23.253], [10.141, 7.953, 13.967], [0.177, 7.68, 21.857], [8.395, 3.996, 19.472], [5.742, 9.43, 23.665], [8.181, 5.934, 23.605], [1.628, 10.061, 19.255], [8.151, 7.678, 21.65], [0.906, 7.37, 18.899], [4.083, 2.551, 20.092], [5.42, 0.68, 21.85], [8.418, 0.499, 14.295], [7.297, 3.212, 16.37], [7.966, 6.874, 15.011], [10.213, 0.364, 13.601], [9.488, 7.563, 17.248], [6.014, 9.879, 12.563], [5.654, 7.367, 16.198], [7.644, 8.482, 16.5], [7.309, 4.082, 14.395], [5.869, 3.978, 18.747], [3.732, 8.28, 15.61], [7.436, 3.325, 13.21], [1.635, 4.921, 17.95], [2.718, 4.611, 14.758], [7.29, 3.799, 11.952], [1.655, 3.184, 15.659], [4.6, 4.687, 15.06], [7.149, 9.355, 14.479], [9.369, 0.557, 16.853], [1.593, 8.648, 16.254], [0.659, 3.178, 17.307], [9.393, 9.881, 15.881], [7.713, 2.02, 13.362], [6.057, 9.051, 13.657]]}, "structure_after_r2SCAN": {"cell_angstrom": [10.5, 10.5, 29.0], "elements": "O O O O O Si Si O Si Si Si O Si Si O O O Si O Si Si O O Si Si Si O O O O O Si O O O O O O O O Si O O O Si O O O O O O O O Si O O O Si Si O Si Si Si O Si O Si O O O O O Hf O O O Hf O Hf O O O O O O O Hf O O O Hf Hf O O O O Hf O O O O O O Hf Hf O Hf O Hf O O Hf O O Hf Hf O O Hf O Hf O Hf O Hf O Hf O O Hf O Hf O O Hf O O O O O O O Hf Hf O O O O O Zr O B Zr B O Zr O O O O B O Zr O O B", "tags": "1010110000001111001011010011000100110011101000010101110010110100101101102112222212121122122122212121111111122221112221122112111222121212212112111111111111111111111111", "positions_angstrom": [[9.608, 7.494, 10.644], [6.463, 9.793, 5.318], [8.914, 5.892, 12.758], [7.145, 3.904, 5.699], [5.662, 5.654, 12.582], [9.341, 0.829, 9.084], [5.062, 9.721, 6.156], [4.737, 3.018, 6.242], [2.286, 0.317, 6.236], [1.471, 7.931, 7.505], [6.609, 5.971, 8.591], [3.157, 4.156, 7.972], [2.294, 5.672, 11.68], [9.714, 6.016, 11.339], [1.186, 8.136, 9.09], [2.729, 4.499, 12.676], [5.326, 6.929, 8.217], [5.747, 4.28, 6.434], [2.997, 7.055, 12.076], [3.699, 2.698, 7.432], [0.189, 8.659, 10.252], [4.984, 3.828, 10.655], [3.79, 0.089, 5.6], [6.111, 4.799, 11.318], [8.681, 3.822, 6.267], [6.807, 9.943, 8.586], [9.912, 10.024, 9.866], [3.733, 9.366, 11.184], [4.597, 8.189, 6.046], [6.177, 4.528, 7.985], [0.676, 4.201, 8.611], [4.248, 2.467, 10.184], [8.748, 3.639, 7.887], [8.982, 10.395, 5.379], [0.711, 5.824, 11.865], [6.718, 5.809, 10.183], [1.889, 9.407, 6.948], [8.011, 6.479, 7.871], [9.745, 2.23, 9.811], [7.715, 0.738, 9.018], [2.176, 4.14, 9.245], [4.516, 2.015, 8.651], [5.835, 1.832, 15.82], [9.978, 0.842, 7.595], [9.97, 1.032, 5.979], [5.452, 10.163, 7.695], [8.366, 7.775, 5.556], [2.624, 2.834, 10.153], [2.732, 6.909, 7.253], [1.15, 8.945, 11.53], [0.962, 0.732, 5.372], [2.509, 9.063, 13.657], [4.222, 10.128, 15.473], [2.642, 8.615, 12.087], [9.45, 2.54, 5.62], [2.49, 1.681, 7.109], [5.141, 7.986, 13.805], [7.912, 9.303, 5.897], [5.154, 10.124, 11.138], [6.152, 9.485, 10.007], [9.066, 6.73, 6.611], [9.365, 6.471, 14.233], [4.341, 6.862, 6.907], [4.889, 5.607, 6.002], [5.192, 0.485, 16.473], [9.337, 5.275, 5.929], [9.72, 3.731, 9.179], [4.785, 1.204, 11.041], [0.046, 7.358, 6.941], [2.531, 5.444, 10.106], [9.322, 4.846, 10.286], [7.828, 9.237, 7.531], [9.454, 9.409, 21.942], [4.54, 4.251, 18.041], [6.397, 4.994, 19.261], [0.066, 0.66, 21.663], [6.785, 7.659, 23.033], [5.634, 2.409, 23.472], [4.194, 2.407, 21.953], [2.826, 9.401, 23.415], [9.528, 9.333, 19.88], [0.381, 5.91, 23.478], [2.454, 6.441, 15.317], [5.634, 5.913, 23.472], [7.158, 7.514, 18.269], [8.735, 0.032, 17.838], [6.786, 4.16, 23.038], [2.824, 5.904, 23.426], [3.956, 9.435, 19.829], [0.067, 4.158, 21.666], [9.451, 2.41, 21.945], [2.668, 7.948, 19.35], [2.788, 0.658, 21.467], [5.314, 4.157, 21.656], [2.825, 2.4, 23.431], [10.329, 5.65, 15.262], [9.452, 5.91, 21.941], [8.574, 1.562, 15.811], [0.382, 2.407, 23.482], [0.093, 1.114, 17.066], [6.654, 2.929, 18.288], [6.557, 5.083, 16.589], [4.216, 0.864, 17.691], [3.141, 0.755, 19.28], [6.074, 5.874, 14.525], [3.649, 7.561, 17.602], [0.882, 6.789, 16.721], [5.315, 7.656, 21.647], [4.197, 5.906, 21.952], [2.791, 7.645, 21.467], [8.073, 2.413, 23.41], [9.141, 7.574, 19.066], [1.671, 2.438, 18.744], [9.254, 5.703, 19.737], [1.534, 7.655, 23.052], [1.532, 4.154, 23.058], [8.042, 4.159, 21.453], [9.061, 3.751, 17.389], [5.487, 6.382, 17.867], [8.041, 0.664, 21.453], [6.782, 0.66, 23.036], [3.684, 6.058, 19.724], [0.61, 9.416, 14.435], [8.073, 9.41, 23.403], [2.901, 4.136, 19.272], [9.451, 2.383, 19.779], [10.23, 0.541, 19.088], [2.789, 4.147, 21.474], [0.383, 9.407, 23.479], [4.198, 9.406, 21.944], [6.383, 9.959, 16.867], [1.534, 0.655, 23.054], [10.169, 7.852, 13.918], [0.07, 7.66, 21.658], [8.303, 3.972, 19.289], [5.634, 9.409, 23.466], [8.074, 5.913, 23.405], [1.525, 10.05, 19.065], [8.044, 7.657, 21.45], [0.839, 7.327, 18.743], [3.988, 2.533, 19.894], [5.312, 0.659, 21.651], [8.355, 0.442, 14.092], [7.242, 3.164, 16.217], [7.934, 6.846, 14.924], [10.132, 0.279, 13.38], [9.45, 7.574, 17.089], [5.928, 9.918, 12.543], [5.613, 7.367, 16.08], [7.605, 8.491, 16.385], [7.267, 4.055, 14.275], [5.78, 3.952, 18.57], [3.673, 8.255, 15.475], [7.397, 3.302, 13.095], [1.579, 4.905, 17.722], [2.681, 4.579, 14.643], [7.271, 3.794, 11.843], [1.595, 3.12, 15.467], [4.549, 4.697, 14.99], [7.12, 9.277, 14.364], [9.306, 0.534, 16.649], [1.54, 8.647, 16.112], [0.576, 3.161, 17.1], [9.355, 9.868, 15.684], [7.654, 1.993, 13.221], [6.002, 9.014, 13.577]]}, "run_times": ["melt and quench of 2 cells with the learned potential PET-MAD, 64 runs (166 atoms): 2,030 to 6,661 s each on 4 vCPUs (AMD EPYC, Intel Xeon).", "r²SCAN relaxation, 127 runs (166 atoms): 93 to 760 s each on 16 vCPUs (AMD EPYC, Intel Xeon).", "HSE06 single point, 4 runs (166 atoms): 392 to 608 s each on 16 vCPUs (AMD EPYC)."]}